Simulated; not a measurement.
{"formula": "KCrF3", "space_group": "C2/m", "property": "surface energy and band edges", "of": {"face": "(0 1 0)", "terminations": ["F, with 2 K at 0.19 Å beneath it as cut", "Cr2F4, with F at 1.97 Å beneath it as cut"]}, "method": {"name": "r²SCAN+U (U = 1 eV on Cr) on a slab, with HSE06 for the band edges that are marked so", "program": "dft"}, "notes": ["The cut breaks 23.8 K–F (2.75 to 3.32 Å) and 5.9 Cr–F (1.97 to 2.36 Å) bonds per nm², for the two new faces together.", "The slab's two sides differ, so its energy and stress are their means, and any pair of numbers is in the order of the terminations.", "The slab is bare and stoichiometric. A learned potential (PET-OMat) chose its cut and starting positions, from which r²SCAN+U relaxed it, with its middle held.", "The remaining notes are on the crystal's structure and ground state.", "In our tests on five chlorides and bromides, the gap in r²SCAN with a U was up to 1.5 eV too narrow. We have tested no fluoride, whose gap may be several eV too narrow.", "r²SCAN+U can choose the wrong magnetic order, or give one to a crystal that really has none."], "caution": "Some of these results are doubtful; see the notes after them.", "structure": {"cell": {"a": 7.893, "b": 8.657, "c": 5.813, "beta": 132.88}, "sites": [["K", "4g", 0, 0.2477, 0], ["Cr", "2c", 0, 0, 0.5], ["Cr", "2d", 0, 0.5, 0.5], ["F", "4h", 0, 0.2278, 0.5], ["F", "4i", 0.2071, 0, 0.4138], ["F", "4i", 0.3127, 0, 0.0447]], "relaxed_in": "r²SCAN+U (U = 1 eV on Cr)", "starting_structure": "a measured one from the Crystallography Open Database", "slab": {"atoms": 100, "thickness_A": 21.6, "surface_cell": {"a": 7.89, "b": 8.52, "gamma": 90.1}}}, "values": {"mean_surface_energy_J_per_m2": null, "ionisation_energy_eV": null, "electron_affinity_eV": null}, "ground_state": {"method": "r²SCAN+U", "program": "dft", "energy_above_hull_meV_per_atom": 43, "magnetic_order": "antiferromagnetic"}, "notes_on_the_results": {"notes": ["The slab, or the cell that it's set against, may not have kept the crystal's state of spins and orbitals, since the slab has under a quarter of that cell's gap. So its figures are unreliable, and none is given as a value.", "In the slab's middle, the orbitals that have a U started from the crystal's own filling. Near its faces they went on from a thinner slab's, which had started from that too. The free atoms were slightly shaken. Some or all of the outer Cr ions ended in another filling than the crystal's. The outer ions' other fillings weren't searched, and one may lie lower.", "The remaining notes are on the crystal's structure and ground state.", "The lowest calculated mixture of competing phases rests on the fitted energy of Cr, with which that metal's compounds are usually off by 0.1 eV for each of its atoms, and seldom by over 0.3. Alloys and other metal-rich compounds of Cr are left out in r²SCAN+U, and one of them might lower the mixture."], "on_the_method": {"known_error": "None applies, since it gives no value."}}, "run_times": {"this_property": ["The learned potential PET-OMat, first guess at the structure, which DFT may not use (20 atoms): 9 s on 4 vCPUs (Intel Xeon).", "The learned potential PET-OMat, screening and relaxations of candidate slabs, 4 runs: from 57 s (at most 96 atoms, 1 face) to 5.6 min (at most 200 atoms, 1 face) on 16 vCPUs (Intel Xeon), summing to 12 min.", "r²SCAN+U relaxation in a fixed cell, 11 runs (spin-polarised): from 24 s (20 atoms, 48 k-points, 5 steps) to 4.8 min (60 atoms, 6 k-points, cell with vacuum, 7 steps) on 16 vCPUs, summing to 22 min.", "r²SCAN+U single point, 15 runs (spin-polarised): from 9 s (20 atoms, 54 k-points) to 4.8 min (100 atoms, 16 k-points, cell with vacuum) on 16 vCPUs (AMD EPYC), summing to 18 min.", "r²SCAN+U single point with band energies, 3 runs (bands at 20 k-points, spin-polarised, cell with vacuum): from 2.1 min (60 atoms, 12 k-points) to 7.1 min (100 atoms, 16 k-points) on 16 vCPUs (AMD EPYC), summing to 15 min.", "r²SCAN+U single point with band energies (20 atoms, 30 k-points, bands at 1 k-point, spin-polarised): 15 s on 4 vCPUs (Intel Xeon).", "HSE06 single point with band energies (20 atoms, 30 k-points, bands at 2 k-points, spin-polarised): 26 s on 16 vCPUs (AMD EPYC).", "HSE06 single point (40 atoms, 4 k-points, spin-polarised, cell with vacuum): 22 min on 16 vCPUs (AMD EPYC).", "HSE06 single point (60 atoms, 6 k-points, spin-polarised, cell with vacuum): 65 min on 32 vCPUs (Intel Xeon).", "HSE06 single point, unfinished (60 atoms, 4 k-points, spin-polarised, cell with vacuum): 20 h on 16 vCPUs (AMD EPYC).", "Together these used 379 vCPU-hours.", "These runs were for 4 cuts of its faces together."]}}